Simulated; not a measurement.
{"material": "amorphous Si₉₀Li₁₀ oxide", "family": "silicate glasses and oxynitrides", "design": {"base": "Si", "second": "Li", "second_percent": 10, "third": null, "third_percent": 0, "fourth": null, "fourth_percent": 0, "nitrogen": 0}, "nominal_atomic_percent": {"Li": 3.51, "O": 64.91, "Si": 31.58}, "method": "One cell of this glass, which learned potentials quenched from the melt and DFT then relaxed. One cell's values scatter about the glass's. Springs kept the hot anions from pairing. So fast a quench leaves more disorder than a real glass has, and the composition may really crystallise or unmix. VASP then calculated the cells in r²SCAN+rVV10 at one k-point, without spin. A cell counts as relaxed if no force is over 0.15 eV/Å. A learned potential proposes how the ions follow a strain or a field, and directions in which it slides are pinned. That can leave one cell's modulus a fifth too high. The moduli are Voigt's averages, an upper bound. Neighbours are counted within 1.32 times the cation's usual distance to its three nearest anions, and their means are over the cations. The mean bond length averages each kind of bond's median. The formation energy is from the elements' crystals and molecules, whose runs had their own cutoff and k-meshes, with no correction. The electrons' responses are plain r²SCAN's. The spectrum is of independent electrons on a finer mesh, with the empty bands raised by HSE06's shift. Tauc's line is fitted where α is 30,000 to 200,000 per cm, and no gap is given where it ends well below the cells' lowest transitions. The index is at 633 nm, from ε∞ in a finite field, with that spectrum's dispersion.", "check_against_measurements": {"summary": "Against measurements on dense films and bulk glasses of oxides and oxynitrides, this method's mean error, and its root-mean-square error in a change, were: density 1% low and 5% (45 cases); Young's modulus 18% low and 21% (29 cases); index 1% high and 3% (34 cases); dielectric constant κ 3% low and 37% (76 cases); Tauc gap 13% low and 23% (31 cases, and 1 with no value). Over amorphous materials of all sorts, they were 1% high and 2% for 50 bond lengths, and 1% high and 13% for 53 coordination numbers. No formation energy or thermal conductivity was compared.", "properties": {"density": {"bar": "met", "least_change_taken_as_resolved": "12%"}, "Young's modulus": {"bar": "missed, with an error in a change of 21% (23% among films), against a bar of 11% and 64% for predicting no change", "least_change_taken_as_resolved": "26%"}, "refractive index": {"bar": "missed, with an error in a change of 4.1% among films, against a bar of 3.5% and 19% for predicting no change", "least_change_taken_as_resolved": "7%"}, "dielectric constant κ": {"bar": "missed, with an error in a change of 37% (45% among films), against a bar of 15% and 90% for predicting no change", "least_change_taken_as_resolved": "57%"}, "Tauc gap": {"bar": "missed, with an error in a change of 23%, against a bar of 9% and 39% for predicting no change", "least_change_taken_as_resolved": "26%"}, "mean bond length": {"bar": "missed, with an error in a change of 2.7% among films, against a bar of 2% and 22% for predicting no change", "least_change_taken_as_resolved": "4%"}, "mean coordination number": {"bar": "missed, with an error in a change of 13% (15% among films), against a bar of 10% and 69% for predicting no change", "least_change_taken_as_resolved": "17%"}}}, "atoms_in_the_cell": {"Li": 2, "O": 65, "Si": 32}, "density_g_per_cm3": 2.302, "youngs_modulus_gpa": 78.848, "mean_coordination": 4.0, "mean_bond_length_angstrom": 1.646, "formation_energy_ev_per_atom": -2.966, "static_dielectric_constant": 4.041, "refractive_index": 1.48, "tauc_gap_ev": 7.929, "bulk_modulus_gpa": 46.977, "shear_modulus_gpa": 32.308, "electronic_dielectric_constant": 2.169, "hse06_gap_between_levels_at_gamma_ev": 6.327, "failures": [], "structure_from_the_learned_potential": {"cubic_cell_side_angstrom": 11.231, "positions_angstrom": {"Li": [[10.277, 4.031, 9.357], [0.811, 2.865, 7.716]], "O": [[4.382, 0.259, 7.892], [2.489, 2.912, 0.715], [2.227, 8.265, 10.6], [7.299, 6.797, 1.951], [10.902, 7.691, 10.442], [1.635, 10.275, 6.732], [10.26, 1.323, 3.079], [6.488, 9.011, 0.602], [0.491, 10.286, 3.19], [0.667, 1.58, 10.381], [8.349, 7.029, 10.376], [4.827, 7.566, 10.356], [2.705, 9.362, 4.556], [1.901, 3.559, 9.346], [10.794, 6.307, 5.929], [7.033, 4.185, 1.084], [0.894, 0.88, 4.878], [9.225, 1.525, 8.909], [3.706, 5.186, 10.165], [5.683, 2.448, 4.058], [5.991, 5.048, 6.726], [8.616, 4.378, 10.278], [3.741, 1.172, 2.761], [1.686, 5.549, 4.627], [3.35, 4.994, 7.548], [1.843, 7.643, 6.315], [4.654, 2.786, 7.186], [1.515, 6.178, 9.152], [4.148, 4.327, 5.093], [8.022, 0.354, 2.404], [10.755, 10.693, 9.501], [6.254, 5.429, 9.941], [11.134, 0.934, 7.309], [8.064, 5.898, 8.105], [1.296, 6.156, 0.579], [7.603, 3.386, 7.855], [7.12, 2.287, 10.179], [5.067, 5.868, 1.061], [4.159, 0.812, 5.375], [0.665, 7.837, 3.966], [3.947, 3.641, 2.486], [0.254, 4.672, 2.567], [6.387, 9.852, 6.902], [9.952, 5.99, 0.947], [7.088, 0.943, 7.589], [1.421, 1.292, 2.159], [9.055, 8.507, 1.085], [8.652, 4.761, 5.878], [7.499, 9.159, 3.114], [10.69, 4.158, 7.597], [2.274, 8.814, 1.994], [10.986, 3.842, 5.008], [5.774, 11.029, 3.607], [1.939, 3.069, 3.692], [2.292, 1.624, 6.98], [1.391, 10.533, 0.177], [4.017, 9.84, 0.281], [10.158, 0.194, 0.708], [5.52, 9.728, 9.337], [8.876, 2.416, 0.967], [6.03, 4.993, 3.377], [0.119, 3.949, 11.21], [3.94, 9.055, 7.066], [9.04, 10.521, 7.438], [7.908, 11.002, 5.109]], "Si": [[7.811, 5.701, 9.672], [3.918, 1.395, 6.853], [2.719, 2.429, 2.335], [2.585, 9.074, 6.167], [0.133, 0.122, 10.87], [4.95, 6.015, 10.705], [7.343, 10.705, 3.59], [4.914, 3.863, 3.73], [0.51, 0.679, 3.313], [5.042, 10.008, 7.812], [7.866, 3.274, 0.052], [0.938, 4.258, 3.98], [1.544, 9.087, 3.414], [0.108, 5.174, 1.082], [6.392, 5.455, 1.887], [7.69, 2.018, 8.651], [7.536, 8.387, 1.692], [1.382, 2.957, 10.815], [1.188, 0.551, 6.397], [5.243, 9.06, 10.787], [9.326, 1.081, 1.787], [0.921, 6.841, 5.234], [1.182, 7.074, 10.47], [10.285, 4.754, 6.177], [4.836, 1.061, 3.913], [4.54, 4.32, 6.644], [10.037, 0.249, 8.292], [7.552, 4.771, 7.047], [2.476, 9.399, 0.501], [7.618, 10.882, 6.713], [9.604, 7.341, 0.116], [2.629, 5.0, 8.998]]}}, "structure_relaxed_by_dft": {"cubic_cell_side_angstrom": 11.209, "positions_angstrom": {"Li": [[10.251, 3.982, 9.361], [0.812, 2.858, 7.706]], "O": [[4.372, 0.258, 7.889], [2.493, 2.907, 0.702], [2.234, 8.247, 10.569], [7.286, 6.785, 1.935], [10.878, 7.684, 10.419], [1.634, 10.263, 6.725], [10.223, 1.313, 3.075], [6.498, 9.021, 0.614], [0.499, 10.268, 3.179], [0.666, 1.572, 10.346], [8.32, 7.019, 10.367], [4.84, 7.562, 10.351], [2.71, 9.347, 4.551], [1.899, 3.552, 9.321], [10.771, 6.293, 5.917], [7.015, 4.172, 1.093], [0.894, 0.888, 4.866], [9.198, 1.524, 8.902], [3.683, 5.199, 10.14], [5.67, 2.426, 4.058], [5.972, 5.046, 6.707], [8.597, 4.372, 10.259], [3.724, 1.154, 2.748], [1.695, 5.541, 4.622], [3.332, 4.987, 7.521], [1.837, 7.632, 6.312], [4.652, 2.782, 7.174], [1.491, 6.168, 9.117], [4.129, 4.308, 5.075], [7.991, 0.337, 2.376], [10.733, 10.66, 9.477], [6.234, 5.407, 9.929], [11.105, 0.947, 7.296], [8.039, 5.9, 8.085], [1.298, 6.144, 0.57], [7.587, 3.39, 7.843], [7.08, 2.289, 10.159], [5.045, 5.851, 1.073], [4.138, 0.796, 5.372], [0.669, 7.824, 3.959], [3.96, 3.623, 2.467], [0.262, 4.654, 2.563], [6.375, 9.835, 6.876], [9.933, 5.979, 0.948], [7.064, 0.949, 7.565], [1.398, 1.312, 2.148], [9.056, 8.5, 1.095], [8.636, 4.745, 5.857], [7.496, 9.129, 3.131], [10.664, 4.15, 7.596], [2.277, 8.787, 1.986], [10.983, 3.829, 5.011], [5.754, 10.99, 3.602], [1.959, 3.066, 3.688], [2.284, 1.633, 6.972], [1.399, 10.513, 0.172], [4.021, 9.833, 0.281], [10.142, 0.182, 0.705], [5.542, 9.719, 9.325], [8.859, 2.402, 0.949], [6.027, 4.984, 3.387], [0.114, 3.932, 11.188], [3.935, 9.031, 7.071], [9.019, 10.504, 7.418], [7.895, 11.004, 5.089]], "Si": [[7.789, 5.693, 9.652], [3.909, 1.393, 6.849], [2.719, 2.424, 2.32], [2.586, 9.06, 6.164], [0.136, 0.114, 10.842], [4.937, 6.009, 10.693], [7.326, 10.68, 3.58], [4.914, 3.848, 3.722], [0.499, 0.681, 3.305], [5.042, 9.988, 7.805], [7.841, 3.268, 0.05], [0.95, 4.247, 3.977], [1.553, 9.069, 3.407], [0.109, 5.161, 1.079], [6.379, 5.445, 1.892], [7.662, 2.019, 8.635], [7.536, 8.375, 1.701], [1.38, 2.947, 10.786], [1.181, 0.559, 6.387], [5.257, 9.057, 10.776], [9.298, 1.07, 1.773], [0.921, 6.829, 5.228], [1.177, 7.066, 10.438], [10.264, 4.741, 6.171], [4.814, 1.04, 3.908], [4.525, 4.314, 6.625], [10.011, 0.25, 8.278], [7.534, 4.77, 7.026], [2.484, 9.381, 0.495], [7.602, 10.869, 6.69], [9.582, 7.331, 0.117], [2.613, 4.998, 8.971]]}}, "run_times": ["melt and quench on the learned potential PET-MAD-S 1.6 (102 atoms): 3,561 s on 4 vCPUs (Intel Xeon).", "r²SCAN+rVV10 relaxation in VASP, 6 runs (99 to 102 atoms): 225 to 1,760 s each on 16 vCPUs (AMD EPYC, Intel Xeon).", "r²SCAN response to a field in VASP, 4 runs (99 to 102 atoms): 804 to 1,632 s each on 16 vCPUs (AMD EPYC, Intel Xeon).", "r²SCAN response to a field in VASP (again, by damped steps, as the Born charges had missed their sum rule), 4 runs (99 to 102 atoms): 1,234 to 1,941 s each on 16 vCPUs (AMD EPYC, Intel Xeon).", "r²SCAN+rVV10 force constants in VASP, 4 runs (99 to 102 atoms): 390 to 970 s each on 16 vCPUs (AMD EPYC, Intel Xeon).", "r²SCAN+rVV10 elastic constants in VASP, 6 runs (99 to 102 atoms): 758 to 1,835 s each on 16 vCPUs (AMD EPYC, Intel Xeon).", "HSE06 levels in VASP, 4 runs (99 to 102 atoms): 113 to 241 s each on 16 vCPUs (AMD EPYC, Intel Xeon).", "r²SCAN optical spectrum in VASP, 4 runs (99 to 102 atoms): 320 to 654 s each on 16 vCPUs (AMD EPYC, Intel Xeon).", "melt and quench on the learned potential PET-MAD-S 1.6 (with VASP's single points, to correct its pressure), 5 runs (99 to 102 atoms): 6,381 to 7,759 s each on 4 vCPUs (AMD EPYC)."]}